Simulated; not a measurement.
{"formula": "AuIn2", "space_group": "Fm-3m", "property": "relaxed structure and ground state", "method": {"name": "r²SCAN0", "program": "dft", "in_general": "The crystal is relaxed with density functional theory in a plane-wave PAW code, using r²SCAN0, a hybrid of r²SCAN with a quarter of exact exchange, with spin. DFT starts from a learned potential's guess (PET-MAD or PET-OMat) where that lies near the starting structure, and from the starting structure too where the guess goes far. A few collinear magnetic orders are tried wherever a moment survives, and the relaxation keeps the starting symmetry unless such an order lowers it. All this is at 0 K, for perfectly ordered crystals, without zero-point energy, spin–orbit coupling, a Hubbard U or long-range dispersion forces. Here r²SCAN relaxes each crystal first and searches its magnetic orders. r²SCAN0 then relaxes it again on a coarser k-mesh, and its energy is corrected to the usual mesh by the change that r²SCAN shows between the two. In HSE06, where we tested it, that leaves an error of about 2 meV per atom in an insulator, and up to 20 in a metal. Where both functionals give a crystal no moments and a gap of over 0.15 eV, and r²SCAN shows that the coarser mesh displaces its structure, that is corrected in the same way."}, "notes": ["r²SCAN0 began from r²SCAN's result, and ran on a coarser k-mesh. Its energy is corrected to the usual mesh by the change that r²SCAN shows between the two, which in a metal leaves it uncertain by 5 to 20 meV per atom."], "structure": {"cell": {"a": 6.51}, "sites": [["Au", "4a", 0, 0, 0], ["In", "8c", 0.25, 0.25, 0.25]], "relaxed_in": "r²SCAN0", "starting_structure": "a measured one from the Crystallography Open Database", "before_relaxation": {"space_group": "Fm-3m", "cell": {"a": 6.502}, "sites": [["Au", "4a", 0, 0, 0], ["In", "8c", 0.25, 0.25, 0.25]]}}, "values": {"volume_Å3_per_atom": 22.99, "density_g_per_cm3": 10.27, "formation_energy_eV_per_atom": -0.342, "band_gap_eV": 0.0, "magnetic_order": "none"}, "measured": ["Measured at an unlisted temperature: a = 6.502 Å (Wyckoff, Crystal Structures, volume 1, 1963; COD 9009001). The relaxed volume is 0.4% larger."], "notes_on_the_results": {"notes": ["Relaxed AuIn₂: space group Fm-3m, 3 atoms in the primitive cell, 22.99 Å³ per atom, 10.27 g/cm³", "Neighbours: Au has 8 In at 2.82 Å [cube]. In has 4 Au at 2.82 Å and 6 In at 3.25 Å.", "Formation energy: −0.342 eV per atom, from fcc Au (space group Fm-3m) and tetragonal In (space group I4/mmm).", "Magnetism: no moments. No lower state with moments came from a search in r²SCAN.", "r²SCAN had relaxed the crystal to 23.65 Å³ per atom.", "Band gap (r²SCAN0): none, so it is a metal."]}, "run_times": {"this_calculation": ["r²SCAN single point, 6 runs (3 atoms): from 2 s (432 k-points, light settings) to 6 s (15×15×15 k-mesh) on 4 vCPUs, summing to 21 s.", "r²SCAN relaxation, 2 runs (3 atoms): 8 s (8×8×8 k-mesh, 2 steps) and 11 s (14×14×14 k-mesh, 4 steps) on 4 vCPUs (AMD EPYC).", "r²SCAN0 relaxation (3 atoms, 7×7×7 k-mesh, 5 steps): 49 s on 16 vCPUs (AMD EPYC).", "Together these used 16 vCPU-minutes."]}}